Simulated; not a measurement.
{"formula": "Hf2ON2", "space_group": "P1", "property": "spin–orbit splittings at the band edges", "method": {"name": "r²SCAN with spin–orbit coupling", "program": "dft", "known_error": "In our tests on 11 semiconductors with no atom heavier than tellurium, r²SCAN's split-off energies were typically 5% under the measured ones (in Carrier and Wei, arXiv:cond-mat/0403409), while its gaps are usually too narrow, and its spin splittings have had only one test against measurement (Sakano et al., arXiv:1205.3005)."}, "notes": ["The bands, and so the gap, were made self-consistent with spin–orbit coupling, with no atom moved.", "Coordinates of k are in the reciprocal axes of the conventional cell.", "The remaining notes are on the crystal's structure and ground state.", "The gap in r²SCAN is typically 20 to 30% too narrow, by our tests."], "caution": "The crystal's structure or ground state is in some doubt; see the notes after the results.", "structure": {"cell": {"a": 8.696, "b": 8.695, "c": 8.701, "alpha": 109.56, "beta": 109.46, "gamma": 109.19}, "sites": [["Hf", "1a", 0, 0, 0], ["Hf", "1a", 0.0008, 0.4914, 0.4952], ["Hf", "1a", 0.0352, 0.7178, 0.2489], ["Hf", "1a", 0.2148, 0.1774, 0.4605], ["Hf", "1a", 0.245, 0.4578, 0.2204], ["Hf", "1a", 0.2533, 0.9574, 0.7152], ["Hf", "1a", 0.2864, 0.7607, 0.9667], ["Hf", "1a", 0.4645, 0.2104, 0.1856], ["Hf", "1a", 0.5008, 0.9369, 0.4367], ["Hf", "1a", 0.5074, 0.4354, 0.9271], ["Hf", "1a", 0.5362, 0.7186, 0.7429], ["Hf", "1a", 0.7152, 0.6783, 0.473], ["Hf", "1a", 0.74, 0.4653, 0.7131], ["Hf", "1a", 0.7601, 0.9779, 0.215], ["Hf", "1a", 0.7947, 0.2529, 0.9665], ["Hf", "1a", 0.9599, 0.2149, 0.6832], ["O", "1a", 0.0276, 0.5007, 0.771], ["O", "1a", 0.2183, 0.2021, 0.7306], ["O", "1a", 0.2302, 0.6878, 0.1609], ["O", "1a", 0.4872, 0.4762, 0.1755], ["O", "1a", 0.5146, 0.6919, 0.9967], ["O", "1a", 0.5175, 0.1945, 0.9502], ["O", "1a", 0.7722, 0.9303, 0.4576], ["O", "1a", 0.9795, 0.7493, 0.4805], ["N", "1a", 0.0168, 0.4604, 0.2546], ["N", "1a", 0.029, 0.2323, 0.9449], ["N", "1a", 0.2064, 0.9539, 0.9406], ["N", "1a", 0.269, 0.2428, 0.2661], ["N", "1a", 0.282, 0.7242, 0.7058], ["N", "1a", 0.2946, 0.9729, 0.4887], ["N", "1a", 0.4765, 0.4342, 0.6744], ["N", "1a", 0.4808, 0.7059, 0.4833], ["N", "1a", 0.5206, 0.0052, 0.2272], ["N", "1a", 0.7093, 0.1929, 0.6785], ["N", "1a", 0.7215, 0.4238, 0.4407], ["N", "1a", 0.7319, 0.0024, 0.9775], ["N", "1a", 0.7804, 0.51, 0.989], ["N", "1a", 0.7987, 0.7389, 0.7478], ["N", "1a", 0.9749, 0.919, 0.2021], ["N", "1a", 0.9899, 0.238, 0.4498]], "relaxed_in": "r²SCAN", "starting_structure": "a calculated one from the Materials Project"}, "values": {"r²SCAN_gap_without_the_coupling_eV": 2.44, "r²SCAN_gap_with_the_coupling_eV": 2.42, "valence_top_at": "near k = (0.27, 0.25, −0.25)", "conduction_bottom_at": "Γ", "valence_spin_splitting_meV": 22, "conduction_spin_splitting_meV": 0, "conduction_spin_splitting_coefficient_α_eV_Å": "under 0.05"}, "ground_state": {"method": "r²SCAN", "program": "dft", "energy_above_hull_meV_per_atom": 5, "magnetic_order": "none"}, "notes_on_the_results": {"notes": ["Without the coupling, neither edge is a threefold level that lies clear of the other bands, so no split-off energy is given.", "Spins at the valence edge: the band's two branches lie 22 meV apart, with their spins along [3 1 −2]. The edge is a valley away from the k-points at which time reversal makes them meet, so it has no linear coefficient. Of such points the band comes nearest to the edge at the zone-boundary point k = (0.5, 0.5, −0.5), 17 meV lower, near which its branches part by 2αk, with α of 0.16 eV Å roughly along [2 2 3] and next to nothing across it.", "Spins at the conduction edge: the band's two branches lie within 1 meV of each other. Near Γ they have no splitting that is linear in k, or one with a coefficient under 0.05 eV Å. The fit gives about 0.047, which is too small to be resolved here.", "The remaining notes are on the crystal's structure and ground state.", "The crystal lies 5 meV per atom above another structure of this formula, one from the Materials Project in space group P1 too but with its atoms arranged differently."]}, "run_times": {"this_property": ["r²SCAN+SOC single point with band energies (40 atoms, 3×3×3 k-mesh, with a search for the band edges over many further k-points): 12 min on 16 vCPUs (Intel Xeon)."]}}